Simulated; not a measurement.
{"formula": "YSc(AsO4)2", "space_group": "I-4m2", "property": "infrared spectrum", "method": {"name": "r²SCAN, from the harmonic vibrations at Γ and the Born charges", "program": "dft", "known_error": "In our tests of r²SCAN on 200 measured infrared and Raman lines of 41 crystals, half of the frequencies were within 1.6% and nine in ten within 7%, soft ones worst, but no intensity was compared with a measurement."}, "notes": ["By symmetry, the optical modes are 4A1 + 2B1, seen in Raman spectra alone; 7B2 + 9E, seen in both Raman and infrared spectra; and 2A2, seen in neither.", "Only a few kinds of bond are examined in naming a mode's motion, so it may also stretch others.", "The lines are at their harmonic, transverse frequencies. Stability away from Γ wasn't calculated. Intensities are areas, averaged over directions and for a mole of the formula as it's written. A relative one has the largest as 100, and is null where symmetry forbids the line. Brackets give the direction of the field that is absorbed. Only the main shares of the kinetic energy are given.", "The remaining notes are on the crystal's structure and ground state.", "The gap in r²SCAN is typically 20 to 30% too narrow, by our tests."], "values": {"infrared_active_lines": 16, "strongest_line_cm-1": 775, "its_intensity_km_per_mol": 2888, "total_intensity_km_per_mol": 9164, "highest_polar_longitudinal_frequency_cm-1": 956, "lines": [{"frequency_cm-1": 88, "symmetry": "A2", "relative_intensity": null, "raman_active": false, "kinetic_energy": "O 100%", "motion": "turns AsO₄ groups"}, {"frequency_cm-1": 135, "symmetry": "E (⊥ c)", "relative_intensity": 0, "raman_active": true, "kinetic_energy": "As 47%, O 43%", "motion": "shifts AsO₄ groups"}, {"frequency_cm-1": 166, "symmetry": "E (⊥ c)", "relative_intensity": 0, "raman_active": true, "kinetic_energy": "O 64%, Y 19%", "motion": "turns AsO₄ groups"}, {"frequency_cm-1": 183, "symmetry": "B2 (∥ c)", "relative_intensity": 0, "raman_active": true, "kinetic_energy": "Sc 37%, Y 36%, As 21%"}, {"frequency_cm-1": 210, "symmetry": "A2", "relative_intensity": null, "raman_active": false, "kinetic_energy": "O 100%", "motion": "turns AsO₄ groups"}, {"frequency_cm-1": 220, "symmetry": "B1", "relative_intensity": null, "raman_active": true, "kinetic_energy": "O 100%", "motion": "bends AsO₄ groups"}, {"frequency_cm-1": 222, "symmetry": "E (⊥ c)", "relative_intensity": 50, "raman_active": true, "kinetic_energy": "Sc 58%, O 16%", "motion": "stretches Sc–O"}, {"frequency_cm-1": 232, "symmetry": "B2 (∥ c)", "relative_intensity": 31, "raman_active": true, "kinetic_energy": "Sc 41%, O 38%, As 20%", "motion": "stretches Sc–O"}, {"frequency_cm-1": 269, "symmetry": "E (⊥ c)", "relative_intensity": 0, "raman_active": true, "kinetic_energy": "O 38%, Y 30%, As 17%"}, {"frequency_cm-1": 290, "symmetry": "B2 (∥ c)", "relative_intensity": 23, "raman_active": true, "kinetic_energy": "Y 40%, O 29%, As 28%", "motion": "stretches Y–O"}, {"frequency_cm-1": 311, "symmetry": "E (⊥ c)", "relative_intensity": 3, "raman_active": true, "kinetic_energy": "O 73%, As 21%"}, {"frequency_cm-1": 321, "symmetry": "E (⊥ c)", "relative_intensity": 29, "raman_active": true, "kinetic_energy": "O 88%", "motion": "bends AsO₄ groups"}, {"frequency_cm-1": 345, "symmetry": "B1", "relative_intensity": null, "raman_active": true, "kinetic_energy": "O 100%", "motion": "bends AsO₄ groups"}, {"frequency_cm-1": 393, "symmetry": "A1", "relative_intensity": null, "raman_active": true, "kinetic_energy": "O 100%", "motion": "bends AsO₄ groups"}, {"frequency_cm-1": 435, "symmetry": "E (⊥ c)", "relative_intensity": 0, "raman_active": true, "kinetic_energy": "O 83%", "motion": "bends AsO₄ groups"}, {"frequency_cm-1": 451, "symmetry": "B2 (∥ c)", "relative_intensity": 15, "raman_active": true, "kinetic_energy": "O 58%, As 36%", "motion": "bends AsO₄ groups"}, {"frequency_cm-1": 490, "symmetry": "A1", "relative_intensity": null, "raman_active": true, "kinetic_energy": "O 100%", "motion": "bends AsO₄ groups"}, {"frequency_cm-1": 516, "symmetry": "B2 (∥ c)", "relative_intensity": 0, "raman_active": true, "kinetic_energy": "O 72%, As 24%", "motion": "bends AsO₄ groups"}, {"frequency_cm-1": 775, "symmetry": "E (⊥ c)", "relative_intensity": 100, "raman_active": true, "kinetic_energy": "O 81%, As 19%", "motion": "stretches As–O antisymmetrically"}, {"frequency_cm-1": 826, "symmetry": "B2 (∥ c)", "relative_intensity": 33, "raman_active": true, "kinetic_energy": "O 81%, As 19%", "motion": "stretches As–O antisymmetrically"}, {"frequency_cm-1": 837, "symmetry": "E (⊥ c)", "relative_intensity": 18, "raman_active": true, "kinetic_energy": "O 84%, As 16%", "motion": "stretches As–O antisymmetrically"}, {"frequency_cm-1": 857, "symmetry": "A1", "relative_intensity": null, "raman_active": true, "kinetic_energy": "O 100%", "motion": "stretches As–O symmetrically"}, {"frequency_cm-1": 910, "symmetry": "B2 (∥ c)", "relative_intensity": 15, "raman_active": true, "kinetic_energy": "O 84%, As 16%", "motion": "stretches As–O antisymmetrically"}, {"frequency_cm-1": 916, "symmetry": "A1", "relative_intensity": null, "raman_active": true, "kinetic_energy": "O 100%", "motion": "stretches As–O symmetrically"}]}, "structure": {"cell": {"a": 6.917, "c": 6.192}, "sites": [["Y", "2a", 0, 0, 0], ["Sc", "2c", 0, 0.5, 0.25], ["As", "2b", 0, 0, 0.5], ["As", "2d", 0, 0.5, 0.75], ["O", "8i", 0.1878, 0, 0.6749], ["O", "8i", 0.3205, 0, 0.0669]], "relaxed_in": "r²SCAN", "starting_structure": "a calculated one from the Alexandria database"}, "ground_state": {"method": "r²SCAN", "program": "dft", "energy_above_hull_meV_per_atom": 19, "magnetic_order": "none"}, "notes_on_the_results": {"notes": ["The Born charges, as means over directions and each element's atoms, are 3.99 for Y, 4.19 for Sc, 3.71 for As and −1.95 for O. A line's dipole needn't follow from the mean Born charges, since their principal values run from −3.04 to −1.07 for O."]}, "run_times": {"this_property": ["r²SCAN DFPT Γ-point phonons, permittivity and Born charges with their ground state (12 atoms, 4×4×4 k-mesh, further k-points of its own for the field's response): 18 s on 16 vCPUs (AMD EPYC)."]}}